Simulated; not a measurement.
{"formula": "GdCu2Ge2", "space_group": "I4/mmm", "property": "Mössbauer parameters", "of": {"nucleus": "155Gd"}, "method": {"name": "r²SCAN", "program": "dft", "known_error": "In our tests its isomer shifts missed 17 measured ones by 0.02 mm/s on average, of a range of 0.7."}, "notes": ["The parameters are for atoms at rest. Velocities are for the γ ray of 86.5 keV. The coupling is eQVzz, for the ground level's tabulated quadrupole moment Q of +1270 mb (Stone, IAEA, INDC(NDS)-0833, 2021).", "The isomer shift is against a source in SmPd₃, from the density at the nucleus by a straight line that is fitted to the measured shifts of 17 sites. Thirteen of those sites are in closely related silicides, and none is in an oxide. In our tests on three metals, Vzz was 0.4 to 1.6 times the measured one.", "Spin–orbit coupling is left out, which can move the gradients at and beside Gd. In our tests it moved some heavy elements' by next to nothing, and Bi's in Bi₂Se₃ by over half.", "The gradients are those of the magnetic state, whose order, uneven filling of the orbitals or slight distortion can give a site a gradient or an asymmetry that the structure's symmetry forbids.", "The remaining notes are on the crystal's structure and ground state.", "r²SCAN can choose the wrong magnetic order in a metal."], "caution": "The crystal's structure or ground state is in some doubt; see the notes after the results.", "values": {"sites": {"Gd": {"isomer_shift_mm_per_s": 0.65, "quadrupole_coupling_mm_per_s": 1.23, "Vzz_1e21_V_per_m2": 2.8, "asymmetry": 0.0, "Vzz_axis": "along c"}}}, "structure": {"cell": {"a": 4.063, "c": 10.226}, "sites": [["Gd", "2a", 0, 0, 0], ["Cu", "4d", 0, 0.5, 0.25], ["Ge", "4e", 0, 0, 0.3793]], "relaxed_in": "r²SCAN", "starting_structure": "a calculated one from the Open Quantum Materials Database"}, "ground_state": {"method": "r²SCAN", "program": "dft", "energy_above_hull_meV_per_atom": 0, "magnetic_order": "antiferromagnetic"}, "notes_on_the_results": {"notes": ["No hyperfine field is given, since in our tests at Eu and Gd its contact part was 3 to 8 times the whole measured field.", "The remaining notes are on the crystal's structure and ground state.", "Learned potentials relaxed some other structures of this formula and put them higher, and DFT didn't calculate them, so one may still be lower."]}, "run_times": {"this_property": ["r²SCAN single point with electric field gradients, 2 runs (10 atoms, spin-polarised): 1.8 min (1,152 k-points) and 2.2 min (2,304 k-points) on 16 vCPUs (AMD EPYC)."]}}